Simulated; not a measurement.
{"series": "On β-ZrF₄(100) with one added ZrF₄ unit, one Zr atom takes one CF₃COO after another", "what_changes": "their number", "about": "These values are gathered from the members' own records, and the series may have further members that aren't given here. A pair of members is compared in the methods that have both. The methods disagree on it if two put it in opposite orders, each by more than any stated margin, and it's otherwise too close to tell if one is within that margin. Signs are counted likewise. A percentage is null where the mean size is within the margin. Agreement between methods doesn't show that they're right.", "quantities": [{"quantity": "the energy to take up the last ligand from its acid, in eV", "methods_and_checks": ["A model of a step in thermal atomic layer etching. Materials and reagents are varied systematically, so this pair needn't be a known or workable etch. Each value is the energy of its equation's right side less the left, so a large positive one is a very unfavourable step. What isn't in square brackets is a gas. Each gas is the one written molecule, though some would condense or form dimers, as those of Al and Ga do strongly. Plane-wave PAW DFT, with no zero-point terms. Learned potentials proposed the structures, r²SCAN+rVV10 converged them, and any other method is a single point on those. RPBE has no dispersion term, so can put a state that dispersion binds, as it does a large adsorbed molecule, far too high. This sort missed our check against the temperatures at which chlorosilanes and TiCl₄ begin to etch fluoride powders, which tests only an order. Over 17 cases, the energy of an atom's whole removal from one flat face in r²SCAN+rVV10 put 28 of 38 like pairs (74%) in the measured order, where the mark was 75% and chance gives 50%. Those cases rest on seven slabs, and no other ligand or sort of surface was tested. With two or more ligands on the atom, one search alone can miss a far lower form. "], "members": [{"member": "1", "note": "[surface] + CF₃COOH → [Zr with 1 CF₃COO] + HF. It starts from a rebuilt surface, 0.06 eV below the prepared one in r²SCAN+rVV10, in which the Zr atom has 6 F as neighbours. HSE06-D3(BJ), rev-vdW-DF2 and above all RPBE put the prepared surface below the rebuilt one, which shifts their values wherever only one side is rebuilt. With 1 CF₃COO, 1 of the surface's own F has gone to a new site, and that state's energy includes this, on which the methods can differ much.", "r²SCAN+rVV10": -0.56, "ωB97M-V": -0.58}, {"member": "2", "note": "[Zr with 1 CF₃COO] + CF₃COOH → [Zr with 2 CF₃COO] + HF. It starts from a rebuilt surface, 0.06 eV below the prepared one in r²SCAN+rVV10, in which the Zr atom has 6 F as neighbours. HSE06-D3(BJ), rev-vdW-DF2 and above all RPBE put the prepared surface below the rebuilt one, which shifts their values wherever only one side is rebuilt. With 1 CF₃COO, 1 of the surface's own F has gone to a new site, and that state's energy includes this, on which the methods can differ much.", "r²SCAN+rVV10": -0.39, "HSE06-D3(BJ)": -0.23, "rev-vdW-DF2": -0.23, "ωB97M-V": -0.45}, {"member": "3", "note": "[Zr with 2 CF₃COO] + CF₃COOH → [Zr with 3 CF₃COO] + HF. It starts from a rebuilt surface, 0.06 eV below the prepared one in r²SCAN+rVV10, in which the Zr atom has 6 F as neighbours. HSE06-D3(BJ), rev-vdW-DF2 and above all RPBE put the prepared surface below the rebuilt one, which shifts their values wherever only one side is rebuilt.", "r²SCAN+rVV10": -0.03, "HSE06-D3(BJ)": -0.09, "rev-vdW-DF2": -0.04, "RPBE": 0.24, "ωB97M-V": -0.08}, {"member": "4", "note": "[Zr with 3 CF₃COO] + CF₃COOH → [Zr with 4 CF₃COO] + HF. It starts from a rebuilt surface, 0.06 eV below the prepared one in r²SCAN+rVV10, in which the Zr atom has 6 F as neighbours. HSE06-D3(BJ), rev-vdW-DF2 and above all RPBE put the prepared surface below the rebuilt one, which shifts their values wherever only one side is rebuilt.", "r²SCAN+rVV10": 0.16, "HSE06-D3(BJ)": 0.27, "rev-vdW-DF2": 0.27, "RPBE": 0.74, "ωB97M-V": 0.16}]}, {"quantity": "the energy for the atom to leave with its ligands, in eV", "methods_and_checks": ["A model of a step in thermal atomic layer etching. Materials and reagents are varied systematically, so this pair needn't be a known or workable etch. Each value is the energy of its equation's right side less the left, so a large positive one is a very unfavourable step. What isn't in square brackets is a gas. Each gas is the one written molecule, though some would condense or form dimers, as those of Al and Ga do strongly. Plane-wave PAW DFT, with no zero-point terms. Learned potentials proposed the structures, r²SCAN+rVV10 converged them, and any other method is a single point on those. RPBE has no dispersion term, so can put a state that dispersion binds, as it does a large adsorbed molecule, far too high. This sort missed our check against the temperatures at which chlorosilanes and TiCl₄ begin to etch fluoride powders, which tests only an order. Over 17 cases, the energy of an atom's whole removal from one flat face in r²SCAN+rVV10 put 28 of 38 like pairs (74%) in the measured order, where the mark was 75% and chance gives 50%. Those cases rest on seven slabs, and no other ligand or sort of surface was tested. With two or more ligands on the atom, one search alone can miss a far lower form. "], "members": [{"member": "1", "note": "[Zr with 1 CF₃COO] → [vacancy] + ZrF₃(CF₃COO). It starts from a rebuilt surface, 0.06 eV below the prepared one in r²SCAN+rVV10, in which the Zr atom has 6 F as neighbours. HSE06-D3(BJ), rev-vdW-DF2 and above all RPBE put the prepared surface below the rebuilt one, which shifts their values wherever only one side is rebuilt. With 1 CF₃COO, 1 of the surface's own F has gone to a new site, and that state's energy includes this, on which the methods can differ much.", "r²SCAN+rVV10": 2.92, "HSE06-D3(BJ)": 2.47, "rev-vdW-DF2": 2.05, "ωB97M-V": 2.96}, {"member": "2", "note": "[Zr with 2 CF₃COO] → [vacancy] + ZrF₂(CF₃COO)₂. It starts from a rebuilt surface, 0.06 eV below the prepared one in r²SCAN+rVV10, in which the Zr atom has 6 F as neighbours. HSE06-D3(BJ), rev-vdW-DF2 and above all RPBE put the prepared surface below the rebuilt one, which shifts their values wherever only one side is rebuilt.", "r²SCAN+rVV10": 3.48, "HSE06-D3(BJ)": 2.91, "rev-vdW-DF2": 2.52, "RPBE": -0.23, "ωB97M-V": 3.55}, {"member": "3", "note": "[Zr with 3 CF₃COO] → [vacancy] + ZrF(CF₃COO)₃. It starts from a rebuilt surface, 0.06 eV below the prepared one in r²SCAN+rVV10, in which the Zr atom has 6 F as neighbours. HSE06-D3(BJ), rev-vdW-DF2 and above all RPBE put the prepared surface below the rebuilt one, which shifts their values wherever only one side is rebuilt.", "r²SCAN+rVV10": 3.61, "HSE06-D3(BJ)": 3.15, "rev-vdW-DF2": 2.74, "RPBE": -0.05, "ωB97M-V": 3.75}, {"member": "4", "note": "[Zr with 4 CF₃COO] → [vacancy] + Zr(CF₃COO)₄. It starts from a rebuilt surface, 0.06 eV below the prepared one in r²SCAN+rVV10, in which the Zr atom has 6 F as neighbours. HSE06-D3(BJ), rev-vdW-DF2 and above all RPBE put the prepared surface below the rebuilt one, which shifts their values wherever only one side is rebuilt.", "r²SCAN+rVV10": 3.66, "HSE06-D3(BJ)": 3.13, "rev-vdW-DF2": 2.76, "RPBE": -0.27, "ωB97M-V": 3.79}]}, {"quantity": "the energy of the whole removal from this site, in eV", "methods_and_checks": ["A model of a step in thermal atomic layer etching. Materials and reagents are varied systematically, so this pair needn't be a known or workable etch. Each value is the energy of its equation's right side less the left, so a large positive one is a very unfavourable step. What isn't in square brackets is a gas. Each gas is the one written molecule, though some would condense or form dimers, as those of Al and Ga do strongly. Plane-wave PAW DFT, with no zero-point terms. Learned potentials proposed the structures, r²SCAN+rVV10 converged them, and any other method is a single point on those. RPBE has no dispersion term, so can put a state that dispersion binds, as it does a large adsorbed molecule, far too high. This sort missed our check against the temperatures at which chlorosilanes and TiCl₄ begin to etch fluoride powders, which tests only an order. Over 17 cases, the energy of an atom's whole removal from one flat face in r²SCAN+rVV10 put 28 of 38 like pairs (74%) in the measured order, where the mark was 75% and chance gives 50%. Those cases rest on seven slabs, and no other ligand or sort of surface was tested. With two or more ligands on the atom, one search alone can miss a far lower form. "], "members": [{"member": "1", "note": "[surface] + CF₃COOH → [vacancy] + ZrF₃(CF₃COO) + HF. It starts from a rebuilt surface, 0.06 eV below the prepared one in r²SCAN+rVV10, in which the Zr atom has 6 F as neighbours. HSE06-D3(BJ), rev-vdW-DF2 and above all RPBE put the prepared surface below the rebuilt one, which shifts their values wherever only one side is rebuilt.", "r²SCAN+rVV10": 2.36, "HSE06-D3(BJ)": 1.82, "rev-vdW-DF2": 1.54, "RPBE": -0.4, "ωB97M-V": 2.38}, {"member": "2", "note": "[surface] + 2 CF₃COOH → [vacancy] + ZrF₂(CF₃COO)₂ + 2 HF. It starts from a rebuilt surface, 0.06 eV below the prepared one in r²SCAN+rVV10, in which the Zr atom has 6 F as neighbours. HSE06-D3(BJ), rev-vdW-DF2 and above all RPBE put the prepared surface below the rebuilt one, which shifts their values wherever only one side is rebuilt.", "r²SCAN+rVV10": 2.53, "HSE06-D3(BJ)": 2.02, "rev-vdW-DF2": 1.78, "RPBE": 0.04, "ωB97M-V": 2.52}, {"member": "3", "note": "[surface] + 3 CF₃COOH → [vacancy] + ZrF(CF₃COO)₃ + 3 HF. It starts from a rebuilt surface, 0.06 eV below the prepared one in r²SCAN+rVV10, in which the Zr atom has 6 F as neighbours. HSE06-D3(BJ), rev-vdW-DF2 and above all RPBE put the prepared surface below the rebuilt one, which shifts their values wherever only one side is rebuilt.", "r²SCAN+rVV10": 2.64, "HSE06-D3(BJ)": 2.18, "rev-vdW-DF2": 1.96, "ωB97M-V": 2.64}, {"member": "4", "note": "[surface] + 4 CF₃COOH → [vacancy] + Zr(CF₃COO)₄ + 4 HF. It starts from a rebuilt surface, 0.06 eV below the prepared one in r²SCAN+rVV10, in which the Zr atom has 6 F as neighbours. HSE06-D3(BJ), rev-vdW-DF2 and above all RPBE put the prepared surface below the rebuilt one, which shifts their values wherever only one side is rebuilt.", "r²SCAN+rVV10": 2.85, "HSE06-D3(BJ)": 2.43, "rev-vdW-DF2": 2.24, "ωB97M-V": 2.84}]}, {"quantity": "the energy of the whole removal from the bulk crystal, in eV", "methods_and_checks": ["A model of a step in thermal atomic layer etching. Materials and reagents are varied systematically, so this pair needn't be a known or workable etch. Each value is the energy of its equation's right side less the left, so a large positive one is a very unfavourable step. What isn't in square brackets is a gas. Each gas is the one written molecule, though some would condense or form dimers, as those of Al and Ga do strongly. Plane-wave PAW DFT, with no zero-point terms. Learned potentials proposed the structures, r²SCAN+rVV10 converged them, and any other method is a single point on those. RPBE has no dispersion term, so can put a state that dispersion binds, as it does a large adsorbed molecule, far too high. This sort missed our check against the temperatures at which chlorosilanes and TiCl₄ begin to etch fluoride powders, which tests only an order. Over 17 cases, the energy of an atom's whole removal from one flat face in r²SCAN+rVV10 put 28 of 38 like pairs (74%) in the measured order, where the mark was 75% and chance gives 50%. Those cases rest on seven slabs, and no other ligand or sort of surface was tested. With two or more ligands on the atom, one search alone can miss a far lower form. "], "members": [{"member": "1", "note": "[Zr's share of the crystal] + CF₃COOH → ZrF₃(CF₃COO) + HF.", "r²SCAN+rVV10": 2.85, "HSE06-D3(BJ)": 2.57, "rev-vdW-DF2": 2.21, "RPBE": 0.84, "ωB97M-V": 2.88}, {"member": "2", "note": "[Zr's share of the crystal] + 2 CF₃COOH → ZrF₂(CF₃COO)₂ + 2 HF.", "r²SCAN+rVV10": 3.03, "HSE06-D3(BJ)": 2.77, "rev-vdW-DF2": 2.45, "RPBE": 1.29, "ωB97M-V": 3.03}, {"member": "3", "note": "[Zr's share of the crystal] + 3 CF₃COOH → ZrF(CF₃COO)₃ + 3 HF.", "r²SCAN+rVV10": 3.13, "HSE06-D3(BJ)": 2.93, "rev-vdW-DF2": 2.63, "RPBE": 1.7, "ωB97M-V": 3.14}, {"member": "4", "note": "[Zr's share of the crystal] + 4 CF₃COOH → Zr(CF₃COO)₄ + 4 HF.", "r²SCAN+rVV10": 3.34, "HSE06-D3(BJ)": 3.18, "rev-vdW-DF2": 2.91, "RPBE": 2.23, "ωB97M-V": 3.34}], "agreement": {"margin": 0.03, "all methods but RPBE": {"on_each_member's_sign": {"agree": 4, "disagree": 0}, "on_each_pair's_order": {"agree": 6, "disagree": 0}}, "all methods": {"on_each_member's_sign": {"agree": 4, "disagree": 0}, "on_each_pair's_order": {"agree": 6, "disagree": 0}}, "HSE06-D3(BJ) against r²SCAN+rVV10": {"on_each_member's_sign": {"agree": 4, "disagree": 0}, "on_each_pair's_order": {"agree": 6, "disagree": 0}, "mean_difference": -0.225, "mean_absolute_difference_as_percent_of_the_mean_size": 7.3, "mean_absolute_difference_in_changes_between_members_as_percent_of_their_mean_size": 26.8}, "rev-vdW-DF2 against r²SCAN+rVV10": {"on_each_member's_sign": {"agree": 4, "disagree": 0}, "on_each_pair's_order": {"agree": 6, "disagree": 0}, "mean_difference": -0.537, "mean_absolute_difference_as_percent_of_the_mean_size": 17.4, "mean_absolute_difference_in_changes_between_members_as_percent_of_their_mean_size": 45.2}, "ωB97M-V against r²SCAN+rVV10": {"on_each_member's_sign": {"agree": 4, "disagree": 0}, "on_each_pair's_order": {"agree": 6, "disagree": 0}, "mean_difference": 0.01, "mean_absolute_difference_as_percent_of_the_mean_size": 0.3, "mean_absolute_difference_in_changes_between_members_as_percent_of_their_mean_size": 6.4}, "RPBE against r²SCAN+rVV10": {"on_each_member's_sign": {"agree": 4, "disagree": 0}, "on_each_pair's_order": {"agree": 6, "disagree": 0}, "mean_difference": -1.57, "mean_absolute_difference_as_percent_of_the_mean_size": 50.9, "mean_absolute_difference_in_changes_between_members_as_percent_of_their_mean_size": 191.7}}}]}